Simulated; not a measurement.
{"formula": "Sr3Ta2O8", "space_group": "C2/c", "property": "elastic stiffness", "method": {"name": "r²SCAN, from the stresses under strains of about 1% with the atoms relaxed, at 0 K", "program": "dft", "known_error": "In our tests of r²SCAN on semiconductors and insulators without moments, the bulk modulus was typically 6% from the measured one (167 crystals), and the shear modulus 4%, mostly too high (57)."}, "notes": ["The constants are the independent ones, in Voigt's notation, with x along a and y in the plane of a and b.", "The first three moduli are a polycrystal's, as Hill's means of Reuss's and Voigt's bounds, and they give the sound speeds and the Debye temperature. The hydrostatic bulk modulus is a single crystal's, in the limit of zero pressure. The minimum conductivity is Cahill's estimate of what vibrations alone would carry in the same solid fully disordered, at high temperature, and isn't the crystal's.", "An elastically stable crystal can still have unstable vibrations.", "The values leave out spin–orbit coupling.", "The remaining notes are on the crystal's structure and ground state.", "In a wide-gap oxide of Ti, V, Nb, Ta, Mo or W, the gap in r²SCAN is typically 0 to 15% below the measured edge of absorption, by our tests."], "values": {"bulk_modulus_GPa": 94.9, "shear_modulus_GPa": 39.2, "young_modulus_GPa": 103, "poisson_ratio": 0.32, "elastically_stable": true, "elastic_constants_GPa": {"C11": 129, "C12": 80.8, "C13": 55.1, "C22": 157, "C23": 81.3, "C33": 162, "C44": 38.1, "C55": 50.3, "C66": 42.8, "C15": -21.7, "C25": 7.5, "C35": -11.6, "C46": 3.3}, "density_g_per_cm3": 6.28, "hydrostatic_bulk_modulus_GPa": 91.7, "bulk_modulus_bounds_GPa": [91.7, 98.1], "shear_modulus_bounds_GPa": [36.8, 41.7], "universal_anisotropy_index": 0.73, "bulk_over_shear_modulus": 2.42, "young_moduli_along_x_y_z_GPa": [74.2, 80.8, 115], "linear_compressibilities_along_x_y_z_per_TPa": [5.93, 1.2, 3.77], "longitudinal_sound_speed_km_per_s": 4.84, "transverse_sound_speed_km_per_s": 2.5, "mean_sound_speed_km_per_s": 2.8, "debye_temperature_K": 336, "minimum_lattice_thermal_conductivity_W_per_m_K": 0.89}, "structure": {"cell": {"a": 9.884, "b": 9.082, "c": 9.61, "beta": 112.72}, "sites": [["Sr", "4e", 0, 0.2393, 0.25], ["Sr", "8f", 0.1845, 0.0534, 0.0027], ["Ta", "8f", 0.0668, 0.357, 0.6228], ["O", "8f", 0.0467, 0.4499, 0.4134], ["O", "8f", 0.0552, 0.1774, 0.5208], ["O", "8f", 0.1199, 0.2914, 0.8459], ["O", "8f", 0.2311, 0.0886, 0.297]], "relaxed_in": "r²SCAN", "starting_structure": "a calculated one from the Alexandria database"}, "ground_state": {"method": "r²SCAN", "program": "dft", "energy_above_hull_meV_per_atom": 68, "magnetic_order": "none"}, "run_times": {"this_property": ["r²SCAN relaxation in a fixed cell for the elastic constants, 9 runs (26 atoms, 48 k-points): from 14 s (4 steps) to 49 s (6 steps) on 16 vCPUs (AMD EPYC), summing to 4.3 min."]}}